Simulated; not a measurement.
{"formula": "Mn3Si", "space_group": "Fm-3m", "property": "relaxed structure and ground state", "method": {"name": "optB88-vdW", "program": "VASP 6.6.1", "in_general": "The crystal is relaxed with density functional theory in VASP, a plane-wave PAW code, using optB88-vdW, a nonlocal van der Waals functional, with spin. DFT starts from a learned potential's guess (PET-MAD or PET-OMat) where that lies near the starting structure, and from the starting structure too where the guess goes far. A few collinear magnetic orders are tried wherever a moment survives, and the relaxation keeps the starting symmetry unless such an order lowers it. All this is at 0 K, for perfectly ordered crystals, without zero-point energy, spin–orbit coupling or a Hubbard U. VASP gives the energies, forces and stresses, and our own optimiser moves the atoms and the cell, with the stress corrected for the finite cutoff.", "caveats": ["This functional's exchange is a GGA's, which makes a magnetic insulator's gap far too narrow, or closes it. In our test rev-vdW-DF2 gave NiCl₂ 1.0 eV, where HSE06 gave 4.2."]}, "notes": ["This functional's exchange is a GGA's, which makes a magnetic insulator's gap far too narrow, or closes it. In our test rev-vdW-DF2 gave NiCl₂ 1.0 eV, where HSE06 gave 4.2."], "caution": "Some of these results are doubtful; see the notes after them.", "values": {"volume_Å3_per_atom": 11.1, "density_g_per_cm3": 7.22, "formation_energy_eV_per_atom": -0.279, "band_gap_eV": 0.0, "magnetic_order": "antiferromagnetic", "net_spin_moment_μB_per_formula_unit": 0.0, "largest_atomic_spin_moment_μB": 2.16}, "structure": {"cell": {"a": 5.62}, "sites": [["Mn", "4a", 0, 0, 0], ["Mn", "8c", 0.25, 0.25, 0.25], ["Si", "4b", 0.5, 0.5, 0.5]], "relaxed_in": "optB88-vdW", "starting_structure": "a measured one from the Crystallography Open Database", "before_relaxation": {"space_group": "Fm-3m", "cell": {"a": 5.722}, "sites": [["Mn", "4a", 0, 0, 0], ["Mn", "8c", 0.25, 0.25, 0.25], ["Si", "4b", 0.5, 0.5, 0.5]]}}, "measured": ["Measured at an unlisted temperature: a = 5.722 Å (Acta Chemica Scandinavica, 1960; COD 9015794). The relaxed volume is 5.2% smaller."], "notes_on_the_results": {"notes": ["Relaxed Mn₃Si: space group Fm-3m, 4 atoms in the primitive cell, 11.10 Å³ per atom, 7.22 g/cm³", "Neighbours: Mn1 has 8 Mn at 2.43 Å and 6 Si at 2.81 Å. Mn2 has 4 Si at 2.43 Å and 10 Mn (4 at 2.43 and 6 at 2.81 Å). Si has 14 Mn (8 at 2.43 and 6 at 2.81 Å). The shortest Si–Si distance is 3.97 Å.", "Formation energy: −0.279 eV per atom, from antiferromagnetic γ-Mn (space group I4/mmm, not its usual form) and Si (space group Fd-3m).", "Magnetism: undecided, since the lowest states are too close to rank with confidence. One has a net moment of 1.0 μB per formula unit, and the results here are for another, which is antiferromagnetic, with no net moment. Spins are opposed in 3/4 of the Mn1–Mn2 pairs at 2.43 Å and in 1/3 of the Mn2–Mn2 pairs at 2.81 Å. The moments within atomic spheres, whose radii are about 0.4 of each atom's shortest bond and so grow with it, are Mn1 ±2.16, Mn2 ±0.51 μB.", "This is the lowest state found from 14 collinear starts. On the structure relaxed from parallel spins, rougher runs with fewer k-points give the states these energies in meV per Mn, by the share of Mn1–Mn1 pairs that are opposed: parallel on Mn1 with Mn2 opposed, 0; this order (half at 3.99 Å and 2/3 at 5.64 Å), +1.4; half at 3.99 Å and all at 5.64 Å, +2.4; 2/3 at 3.99 Å and none at 5.64 Å, +11.6. With each relaxed and with the full k-points, this state lies 1.5 meV per Mn below the state whose large Mn spins are parallel. The list leaves out the state without moments, which lies at +148.", "By our own fit to the orders' energies, the couplings compete. So a non-collinear order, which this search leaves out, may be lower.", "This order strains the crystal by up to 0.3% and shifts atoms by up to 0.03 Å, which is averaged out in the structure above.", "Band gap (optB88-vdW): none, so it is a metal. The density of states at the Fermi level, averaged over about 0.1 eV, is 0.81 per eV per atom."], "on_the_method": {"caveats": ["By our own fit to the orders' energies, the couplings compete. So a non-collinear order, which this search leaves out, may be lower."]}}, "run_times": {"this_calculation": ["VASP, optB88-vdW single point, 16 runs: from 26 s (4 atoms, 8×8×8 k-mesh, spin-polarised, light settings) to 59 min (8 atoms, 256 k-points, spin-polarised, light settings) on 16 vCPUs, summing to 1.7 h.", "VASP, optB88-vdW single point, 3 runs (16 atoms, spin-polarised): from 2.7 min (128 k-points, light settings) to 14 min (864 k-points) on 32 vCPUs (AMD EPYC), summing to 21 min.", "The learned potential PET-OMat, finite-difference Hessian to precondition DFT's relaxation, 5 runs: from 9 s to 11 s (both of those: 4 atoms) on 4 vCPUs (AMD EPYC), summing to 47 s.", "VASP, optB88-vdW relaxation, 4 runs (spin-polarised, 3 steps): from 88 s (4 atoms, 432 k-points) to 7.1 min (8 atoms, 256 k-points) on 16 vCPUs, summing to 14 min.", "VASP, optB88-vdW relaxation (16 atoms, 108 k-points, spin-polarised, 5 steps): 13 min on 32 vCPUs (AMD EPYC).", "VASP, optB88-vdW single point with band energies (16 atoms, 864 k-points, bands at 137 k-points, spin-polarised): 19 min on 32 vCPUs (Intel Xeon).", "Together these used 60 vCPU-hours."]}}